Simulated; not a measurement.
{"material": "amorphous SiO₂/largely crystalline HfO₂ with an oxide layer of 50% La and 50% Pa", "family": "dipole layers between amorphous silica and largely crystalline hafnia", "design": {"dopant": "La", "codopant": "Pa", "share": 50}, "added_cations_1e14_per_cm2": {"La": 3.63, "Pa": 3.63}, "method": "Learned potentials made this structure. NEP89 quenched the two films, and PET-MAD relaxed them, and then, with every mass set to 25 u, melted the middle of the stack at 5000 K, held it at 3200 K for 4.5 ps, cooled it to 1400 K in 9 ps and then to 100 K, and relaxed it. r²SCAN at 500 eV (PAW, Γ point, dipole correction) then relaxed it for up to 12 steps, towards 0.12 eV/Å. Atoms tagged 0 stayed where the potentials put them, and those tagged 2 moved as one body. The undoped stacks' and crystalline oxides' values were calculated beforehand in the DFT code, with the same PAW files. A threshold shift is the vacuum step of a blank, which is the same stack with a layer of HfO₂, less this stack's.", "check_against_measurements": "This method missed its check: for six elements, differences between mean shifts were 0.32 V off, where 0.25 was allowed and predicting no change gives 0.44. That supports a large change's direction, and not its size. The other quantities are unchecked. No measured shift was compared for Pa.", "limits": "There is no silicon channel, gate metal or fixed charge, and the layer was put at the interface by hand. The potentials have no explicit long-range electrostatics. PET-MAD's energies favour large dipoles more than r²SCAN's do, so it probably exaggerates differences between layers. The slab's free faces can set its gap. The melt's height is fixed by an assumed volume for each oxide, which the added thickness mostly repeats.", "note": "This is one small glass. Its step scatters from glass to glass by 0.6 to 1.2 V, depending on the layer, so only the mean of many is a prediction. A state's shares are as the DFT code divides it among the atoms, and another division would give other shares.", "zero_of_the_shifts": "The blank only adds HfO₂ to HfO₂, which should shift nothing, yet its vacuum step lies 0.26 ± 0.05 V from that of the stack with no layer, for an unknown cause. So the zero of these shifts is unsure by about that much, and those from the blank were mostly more negative than the measured ones.", "threshold_shift_of_all_cells_V": {"mean": -0.387, "standard_error": 0.07, "cells": 128, "mean_from_the_stack_with_no_layer": -0.122}, "r2SCAN": {"vacuum_step_hafnia_less_silica_eV": -2.343, "slab_gap_eV": 2.471, "highest_filled_state_shares": {"O": 0.94, "Si": 0.03, "Hf": 0.0, "La": 0.02, "Pa": 0.0}, "lowest_empty_state_shares": {"O": 0.11, "Si": 0.0, "Hf": 0.01, "La": 0.0, "Pa": 0.87}, "threshold_shift_V": 0.818, "largest_force_left_eV_per_angstrom": 0.338, "dopants": {"La": {"effective_coordination_number": 5.08, "oxygen_bond_angstrom": 2.405, "share_of_its_oxygens_on_Si": 0.56, "share_of_its_oxygens_on_Hf": 0.5}, "Pa": {"effective_coordination_number": 5.17, "oxygen_bond_angstrom": 2.175, "share_of_its_oxygens_on_Si": 0.35, "share_of_its_oxygens_on_Hf": 0.57}}, "Si_O_Si_bridges": 38, "oxygens_on_one_Si": 20, "O_O_bonds": 0}, "structure_from_the_learned_potentials": {"cell_angstrom": [10.5, 10.5, 30.0], "elements": "O Si Si O O O Si O O O O Si O Si Si O Si Si O O O Si Si O O O O O O O O O Si O O O Si Si O O O Si O O O O Si O Si O Si O O O O Si O O Si Si O O Si Si O O Si O Si O O O Hf O O Hf O O Hf O O O Hf Hf Hf O O Hf O O Hf O O Hf O O O Hf O O O O O O Hf Hf O O O O O O O O O O O Hf Hf O O O O O O Hf Hf O O Hf O O Hf Hf Hf O O O O Hf O Hf Hf Hf O La O O O O O O La Pa O O La La O Pa O O O O Pa Pa O O", "tags": "110111100111101011111011101101111001010000000011000001100111110010010000122122112221122122111222111111122111211212221221112122122211222221111221111111111111111111111111", "positions_angstrom": [[1.599, 2.705, 9.678], [2.145, 8.34, 9.406], [0.545, 3.571, 8.881], [2.511, 1.302, 11.775], [10.477, 4.572, 9.979], [7.817, 10.016, 17.698], [3.772, 1.087, 12.794], [4.433, 6.752, 5.294], [5.133, 9.379, 5.79], [1.405, 8.439, 10.843], [4.844, 5.499, 9.513], [10.39, 8.322, 11.461], [6.79, 4.591, 15.704], [8.955, 9.348, 6.931], [5.577, 9.281, 11.772], [5.259, 4.156, 5.35], [2.505, 0.78, 15.701], [8.73, 10.127, 16.329], [5.135, 5.333, 13.195], [3.67, 1.238, 9.497], [8.87, 4.518, 11.938], [8.358, 6.497, 8.184], [4.642, 6.89, 13.054], [9.189, 3.456, 16.647], [4.878, 2.271, 12.75], [4.256, 7.725, 7.732], [8.734, 6.437, 9.747], [10.255, 6.702, 11.682], [6.817, 6.023, 8.108], [4.439, 10.13, 12.556], [9.804, 0.787, 16.436], [10.173, 8.886, 12.959], [4.573, 10.415, 9.268], [9.848, 2.943, 7.907], [9.446, 10.3, 8.145], [8.549, 6.558, 14.033], [4.066, 5.213, 5.728], [2.195, 1.322, 10.19], [5.896, 3.523, 7.76], [5.955, 1.586, 5.835], [10.474, 4.151, 5.617], [6.244, 3.152, 6.214], [1.408, 8.662, 7.968], [2.59, 8.597, 5.727], [10.284, 9.016, 6.005], [8.441, 7.936, 7.505], [9.513, 5.508, 10.848], [9.204, 1.298, 10.377], [6.064, 0.06, 6.448], [7.864, 3.404, 6.028], [1.165, 8.214, 6.435], [2.559, 4.74, 5.281], [1.379, 4.453, 7.784], [9.499, 9.148, 10.405], [3.076, 7.05, 13.327], [1.242, 4.994, 6.232], [0.971, 6.608, 6.264], [2.553, 6.757, 9.33], [1.818, 5.53, 16.303], [9.901, 0.059, 9.671], [5.739, 10.096, 10.357], [6.97, 4.052, 9.985], [9.262, 3.897, 6.692], [3.867, 6.323, 8.521], [3.466, 9.267, 9.51], [5.434, 0.229, 7.948], [4.122, 8.143, 6.133], [1.053, 0.257, 9.73], [6.134, 4.733, 8.822], [9.126, 5.378, 7.334], [7.634, 10.082, 6.291], [3.843, 5.244, 7.327], [1.963, 7.588, 20.602], [5.501, 7.738, 22.903], [5.5, 10.462, 22.709], [7.785, 7.864, 18.002], [9.0, 7.738, 22.901], [7.252, 5.252, 24.664], [7.442, 4.123, 17.527], [3.987, 7.157, 20.939], [9.003, 10.461, 22.71], [0.25, 2.811, 24.714], [9.0, 3.959, 24.291], [9.016, 8.475, 20.933], [10.416, 5.981, 19.008], [3.75, 5.252, 24.664], [8.999, 2.487, 22.901], [5.707, 3.649, 14.078], [3.75, 8.06, 24.716], [7.25, 2.81, 24.72], [7.08, 0.76, 19.23], [0.267, 1.758, 21.083], [7.459, 1.553, 21.055], [9.002, 9.208, 24.293], [0.251, 8.06, 24.716], [0.251, 0.003, 24.667], [0.06, 6.76, 21.093], [1.629, 0.336, 20.468], [10.374, 4.089, 19.831], [4.799, 2.707, 15.612], [5.222, 0.19, 19.353], [7.726, 10.307, 15.066], [8.955, 1.933, 18.987], [0.25, 5.253, 24.664], [2.001, 3.958, 24.291], [5.946, 5.48, 20.219], [5.535, 4.811, 18.15], [1.206, 0.286, 18.501], [7.25, 0.001, 24.666], [4.186, 8.503, 17.899], [2.936, 9.309, 19.951], [9.002, 5.212, 22.707], [3.146, 1.631, 20.957], [2.001, 10.461, 22.709], [5.501, 5.212, 22.708], [5.501, 2.487, 22.904], [9.421, 7.854, 19.126], [5.501, 3.959, 24.291], [7.25, 6.623, 23.191], [4.321, 4.195, 20.442], [2.332, 7.141, 16.403], [0.407, 9.262, 20.95], [2.001, 2.487, 22.901], [0.793, 5.077, 17.472], [3.751, 2.811, 24.717], [3.75, 1.372, 23.192], [4.981, 8.78, 19.758], [7.251, 8.06, 24.718], [2.0, 5.212, 22.708], [2.001, 9.208, 24.292], [1.304, 7.666, 18.699], [6.42, 2.302, 17.953], [0.25, 6.622, 23.19], [5.502, 9.209, 24.293], [0.249, 1.372, 23.191], [2.0, 7.739, 22.9], [3.75, 0.002, 24.668], [8.52, 5.842, 18.014], [7.447, 4.18, 19.95], [8.91, 3.004, 20.724], [6.925, 7.588, 16.279], [7.25, 1.373, 23.192], [3.75, 6.623, 23.19], [2.293, 9.07, 17.687], [3.544, 0.73, 16.978], [1.25, 7.801, 14.283], [0.946, 5.476, 14.934], [7.334, 9.271, 20.066], [7.356, 6.751, 21.135], [7.03, 9.352, 12.453], [7.459, 3.008, 13.557], [5.442, 7.643, 14.282], [9.201, 4.434, 14.305], [2.35, 3.704, 20.633], [6.059, 7.188, 18.92], [3.079, 0.961, 14.238], [7.525, 2.426, 11.296], [4.853, 6.622, 16.472], [1.594, 2.1, 16.032], [0.167, 2.273, 17.626], [9.324, 8.611, 16.199], [5.107, 7.718, 11.698], [3.225, 4.716, 16.469], [2.323, 2.91, 18.629], [7.69, 8.321, 14.255], [4.248, 2.807, 17.517], [1.982, 5.619, 19.928], [1.824, 9.788, 15.818]]}, "structure_after_r2SCAN": {"cell_angstrom": [10.5, 10.5, 30.0], "elements": "O Si Si O O O Si O O O O Si O Si Si O Si Si O O O Si Si O O O O O O O O O Si O O O Si Si O O O Si O O O O Si O Si O Si O O O O Si O O Si Si O O Si Si O O Si O Si O O O Hf O O Hf O O Hf O O O Hf Hf Hf O O Hf O O Hf O O Hf O O O Hf O O O O O O Hf Hf O O O O O O O O O O O Hf Hf O O O O O O Hf Hf O O Hf O O Hf Hf Hf O O O O Hf O Hf Hf Hf O La O O O O O O La Pa O O La La O Pa O O O O Pa Pa O O", "tags": "110111100111101011111011101101111001010000000011000001100111110010010000122122112221122122111222111111122111211212221221112122122211222221111221111111111111111111111111", "positions_angstrom": [[1.558, 2.748, 9.762], [2.17, 8.355, 9.394], [0.545, 3.571, 8.881], [2.605, 1.373, 11.763], [10.469, 4.616, 9.951], [7.819, 10.534, 17.75], [3.804, 1.318, 12.869], [4.433, 6.752, 5.294], [5.133, 9.379, 5.79], [1.448, 8.468, 10.863], [4.847, 5.505, 9.517], [10.424, 8.364, 11.452], [6.708, 5.012, 15.75], [8.955, 9.348, 6.931], [5.546, 9.516, 11.894], [5.259, 4.156, 5.35], [2.484, 1.287, 15.77], [8.748, 10.6, 16.389], [5.127, 5.459, 13.054], [3.585, 1.276, 9.382], [8.897, 4.611, 11.958], [8.358, 6.497, 8.184], [4.856, 7.056, 13.141], [9.172, 3.943, 16.706], [4.945, 2.466, 12.814], [4.256, 7.725, 7.732], [8.722, 6.478, 9.754], [10.258, 6.756, 11.688], [6.817, 6.023, 8.108], [4.468, 10.333, 12.814], [9.786, 1.299, 16.542], [10.214, 8.996, 12.938], [4.544, 10.484, 9.261], [9.848, 2.943, 7.907], [9.446, 10.3, 8.145], [8.826, 6.928, 14.333], [4.066, 5.213, 5.728], [2.183, 1.357, 10.194], [5.896, 3.523, 7.76], [5.955, 1.586, 5.835], [10.474, 4.151, 5.617], [6.244, 3.152, 6.214], [1.408, 8.662, 7.968], [2.59, 8.597, 5.727], [10.284, 9.016, 6.005], [8.441, 7.936, 7.505], [9.532, 5.563, 10.826], [9.142, 1.302, 10.395], [6.064, 0.06, 6.448], [7.864, 3.404, 6.028], [1.165, 8.214, 6.435], [2.559, 4.74, 5.281], [1.379, 4.453, 7.784], [9.511, 9.157, 10.403], [3.496, 7.362, 13.984], [1.242, 4.994, 6.232], [0.971, 6.608, 6.264], [2.564, 6.77, 9.348], [1.786, 6.039, 16.424], [9.87, 0.085, 9.675], [5.621, 10.329, 10.478], [6.979, 4.044, 9.986], [9.262, 3.897, 6.692], [3.867, 6.323, 8.521], [3.484, 9.293, 9.516], [5.434, 0.229, 7.948], [4.122, 8.143, 6.133], [1.019, 0.295, 9.794], [6.134, 4.733, 8.822], [9.126, 5.378, 7.334], [7.634, 10.082, 6.291], [3.843, 5.244, 7.327], [1.882, 8.104, 20.697], [5.424, 8.265, 22.997], [5.423, 10.988, 22.803], [7.683, 8.382, 18.121], [8.923, 8.264, 22.995], [7.175, 5.778, 24.758], [7.408, 4.612, 17.541], [3.9, 7.683, 21.045], [8.926, 10.988, 22.804], [0.173, 3.338, 24.808], [8.923, 4.485, 24.385], [8.943, 8.971, 21.014], [10.336, 6.494, 19.084], [3.672, 5.779, 24.758], [8.922, 3.014, 22.995], [5.721, 3.903, 14.121], [3.673, 8.587, 24.81], [7.173, 3.337, 24.814], [7.025, 1.261, 19.276], [0.224, 2.287, 21.17], [7.394, 2.042, 21.125], [8.925, 9.734, 24.387], [0.174, 8.586, 24.81], [0.174, 0.529, 24.761], [-0.028, 7.285, 21.19], [1.573, 0.845, 20.554], [10.325, 4.594, 19.923], [4.668, 3.223, 15.692], [5.173, 0.689, 19.434], [7.84, 10.72, 15.052], [8.889, 2.468, 19.047], [0.172, 5.779, 24.758], [1.924, 4.484, 24.385], [5.877, 5.975, 20.273], [5.504, 5.302, 18.2], [1.134, 0.814, 18.59], [7.173, 0.527, 24.76], [4.115, 9.021, 17.951], [2.862, 9.821, 20.027], [8.925, 5.738, 22.801], [3.078, 2.152, 21.072], [1.924, 10.987, 22.803], [5.424, 5.739, 22.802], [5.424, 3.014, 22.998], [9.349, 8.35, 19.216], [5.424, 4.485, 24.385], [7.173, 7.15, 23.285], [4.2, 4.725, 20.478], [2.26, 7.643, 16.537], [0.343, 9.784, 21.044], [1.924, 3.013, 22.996], [0.721, 5.581, 17.554], [3.674, 3.338, 24.811], [3.673, 1.898, 23.286], [4.892, 9.282, 19.805], [7.174, 8.586, 24.812], [1.923, 5.738, 22.802], [1.924, 9.734, 24.386], [1.221, 8.176, 18.807], [6.346, 2.813, 18.022], [0.173, 7.149, 23.284], [5.424, 9.735, 24.387], [0.172, 1.898, 23.285], [1.923, 8.265, 22.994], [3.673, 0.528, 24.762], [8.418, 6.346, 18.089], [7.383, 4.69, 20.079], [8.836, 3.489, 20.796], [6.845, 8.294, 16.372], [7.173, 1.899, 23.287], [3.673, 7.15, 23.284], [2.217, 9.557, 17.771], [3.502, 1.306, 17.052], [1.414, 8.233, 14.326], [1.038, 5.942, 14.998], [7.286, 9.76, 20.087], [7.273, 7.275, 21.228], [7.022, 9.571, 12.53], [7.495, 3.287, 13.715], [5.997, 7.608, 14.176], [9.28, 4.766, 14.298], [2.235, 4.228, 20.737], [5.974, 7.68, 19.008], [3.029, 1.407, 14.281], [7.559, 2.516, 11.412], [4.862, 7.137, 16.382], [1.531, 2.593, 16.082], [0.139, 2.787, 17.704], [9.397, 9.107, 16.264], [5.002, 7.972, 11.786], [3.184, 5.224, 16.671], [2.238, 3.389, 18.762], [7.918, 8.694, 14.323], [4.196, 3.376, 17.609], [1.892, 6.14, 20.037], [1.825, 10.276, 15.888]]}, "run_times": ["melt and quench of 2 cells with the learned potential PET-MAD, 64 runs (168 atoms): 1,933 to 6,230 s each on 4 vCPUs (AMD EPYC, Intel Xeon).", "r²SCAN relaxation, 128 runs (168 atoms): 371 to 2,107 s each on 16 vCPUs (AMD EPYC, Intel Xeon).", "HSE06 single point, 4 runs (168 atoms): 621 to 896 s each on 16 vCPUs (AMD EPYC, Intel Xeon)."]}